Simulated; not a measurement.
{"formula": "CoAgAl2", "space_group": "P4/mmm", "property": "electric field gradients and quadrupole couplings", "method": {"name": "r²SCAN", "program": "dft", "known_error": "In our tests on 74 crystals, none a known magnet or with a U, 83 quadrupole couplings lay typically 10% from the measured ones, but small ones can be far off, and in four salts with nearly degenerate d orbitals Fe's Mössbauer splittings were mostly 1.6 to 3 times too large."}, "notes": ["The gradients are for atoms at rest. Vzz is the tensor's principal value of largest size. A coupling is the size of eQVzz/h, for the isotope's tabulated quadrupole moment Q (Stone, IAEA, INDC(NDS)-0833, 2021).", "The gradients are those of the magnetic state, whose order, uneven filling of the orbitals or slight distortion can give a site a gradient or an asymmetry that the structure's symmetry forbids. Where it makes a site's atoms differ, the largest is given. An NQR line leaves out the hyperfine field of that order, which would split it.", "The remaining notes are on the crystal's structure and ground state.", "r²SCAN puts the magnetic metals Cr, Fe and Co too low in energy beside many of their compounds, so one that has been made can seem unstable, most of all where that element is among its competing phases.", "r²SCAN can give a metal moments that are too large, or that the real one lacks, and can choose the wrong order."], "caution": "Some of these results are doubtful; see the notes after them.", "values": {"sites": {"Co": {"Vzz_1e21_V_per_m2": 0.05, "asymmetry": 0.0, "isotope": "59Co", "quadrupole_coupling_size_MHz": 0.471, "highest_NQR_line_MHz": 0.101}, "Ag": {"Vzz_1e21_V_per_m2": 1.37, "asymmetry": 0.0}, "Al": {"Vzz_1e21_V_per_m2": 1.07, "asymmetry": 0.0, "Vzz_axis": "along c (towards a neighbouring Al)", "isotope": "27Al", "quadrupole_coupling_size_MHz": 3.79, "highest_NQR_line_MHz": 1.14}}}, "structure": {"cell": {"a": 2.887, "c": 6.616}, "sites": [["Co", "1a", 0, 0, 0], ["Ag", "1b", 0, 0, 0.5], ["Al", "2h", 0.5, 0.5, 0.2068]], "relaxed_in": "r²SCAN", "starting_structure": "a calculated one from the Alexandria database"}, "ground_state": {"method": "r²SCAN", "program": "dft", "energy_above_hull_meV_per_atom": 43, "magnetic_order": "antiferromagnetic", "kind_of_order_is_decided_in_this_method": false}, "notes_on_the_results": {"notes": ["By Löwdin's projections, Al's p orbital along the axis of Vzz holds 0.83 electrons, and the two across it 0.82 each on average. These counts move charge from anions to cations, so they compare only between sites with like neighbours, and to about 0.03 electron. In our tests an imbalance of under 0.2 electron followed the gradient poorly.", "At Co and Ag, a coarser mesh of k-points may change the gradient by up to a quarter, or by 0.04 × 10²¹ V/m² where it is small.", "The remaining notes are on the crystal's structure and ground state.", "The magnetic order is undecided, since the lowest states are too close to rank with confidence."]}, "run_times": {"this_property": ["r²SCAN single point with electric field gradients, 2 runs (8 atoms, spin-polarised): 16 s (1,734 k-points) and 25 s (3,528 k-points) on 16 vCPUs (AMD EPYC).", "r²SCAN single point (8 atoms, 1,944 k-points, spin-polarised): 22 s on 16 vCPUs (AMD EPYC).", "Together these used 17 vCPU-minutes."]}}